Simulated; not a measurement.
{"formula": "Ag7PS6", "space_group": "P2_13", "property": "band gap", "method": {"name": "HSE06, without phonons or spin–orbit coupling, but for the values that name the coupling", "program": "dft", "known_error": "In our tests on 80 compounds of Cu or Ag, HSE06 missed the measured gap by 0.35 eV on average, and was usually too narrow."}, "values": {"band_gap_eV": 1.97, "gap_type": "direct", "valence_top_at": "Γ", "conduction_bottom_at": "Γ", "least_direct_gap_eV": 1.97, "band_gap_with_spin_orbit_eV": 1.91}, "structure": {"cell": {"a": 10.433}, "sites": [["Ag", "4a", 0.0983, 0.0983, 0.0983], ["Ag", "12b", 0.016, 0.3499, 0.3226], ["Ag", "12b", 0.0265, 0.762, 0.7608], ["P", "4a", 0.4982, 0.4982, 0.4982], ["S", "4a", 0.2317, 0.2317, 0.2317], ["S", "4a", 0.6132, 0.6132, 0.6132], ["S", "4a", 0.9655, 0.9655, 0.9655], ["S", "12b", 0.1065, 0.6219, 0.1153]], "relaxed_in": "r²SCAN", "starting_structure": "a calculated one from the Materials Project"}, "ground_state": {"method": "r²SCAN", "program": "dft", "energy_above_hull_meV_per_atom": 0, "band_gap_eV": 1.34, "magnetic_order": "none"}, "notes_on_the_results": {"notes": ["The gap with spin–orbit coupling is HSE06's, less the 0.06 eV that the coupling takes from the gap in r²SCAN on this structure."]}, "run_times": {"this_property": ["HSE06 single point with band energies (56 atoms, 4 k-points, bands at 4 k-points): 77 s on 32 vCPUs (AMD EPYC).", "r²SCAN+SOC single point with band energies (56 atoms, 3×3×3 k-mesh, with a search for the band edges over many further k-points): 9.9 min on 16 vCPUs (AMD EPYC).", "Together these used 3.3 vCPU-hours.", "Of these, the runs added for a study of the band edges with spin–orbit coupling (methods run: r²SCAN+SOC) used 2.6 vCPU-hours.", "A calculation may also rest on runs that weren't added for it."]}}